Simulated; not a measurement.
{"fragment": "CH2CO", "formula": "C2H2O", "face": "IrSi(011)", "about": "Part of a network of reactions for the thermal atomic layer deposition of IrSi on itself. The slab was cut from the crystal at rev-vdW-DF2's lattice (a = 5.556, b = 3.295, c = 6.265 Å), and is 7.4 Å thick, with its lowest 50% of atoms held and Si outermost. In rev-vdW-DF2 it had the lowest surface energy, by only 1 to 3%, of 38 endings of 9 low-index faces that aren't polar, each in its smallest cell, at chemical potentials midway between those of the film's equilibria with its two neighbouring solids. In rev-vdW-DF2's tests of this slab with Cl, CO and an adatom, a finer k-mesh than the energies' moved an energy of adsorption by up to 0.03 eV (1.6%), and more held layers by 0.07 eV (4.1%), where the percentages are of those energies' mean size.", "method": "Plane-wave PAW DFT. rev-vdW-DF2 made the structures and vibrations, from starts that learned potentials proposed, and r²SCAN+rVV10, optB88-vdW and RPBE are single points on those structures. optB88-vdW is close kin to rev-vdW-DF2, so their agreement shows little, and RPBE has no dispersion, so it binds large fragments too weakly. A star marks what is adsorbed. Each fragment is alone in its cell on a clean face, where a film that grows is crowded and rough. Energies are electronic, with no zero-point energy unless they say so. The slab is Ir48Si48, with its lowest 48 atoms held, in a cell of 1.57 nm² by 25 Å, with a dipole correction. Its k-mesh is 2×2 shifted for structures and 2×2 shifted for energies, which are extrapolated from a Gaussian smearing of 0.2 eV. Each energy had a search for lower electronic states. rev-vdW-DF2's also tested for a magnet, and the other methods have spin only where it found one. Free molecules and solids were relaxed in rev-vdW-DF2 too, in cells and meshes of their own, and each method has one cutoff for them and the slab. Atoms count as bonded within 1.22 times the sum of their covalent radii plus 0.1 Å, and hollows of different stacking aren't told apart. Wavenumbers are with the slab held still, so by the reduced mass the stretch of a bond to one of its atoms is too low, by up to about half where that atom is much the lighter.", "search": "The learned potential PET-MAD relaxed 112 starts, which were made by docking it at random sites. It then tried 64 changes to the lowest. Another learned potential relaxed 144 more starts. DFT relaxed 5 of the proposed structures.", "known_errors": ["Against 9 binding energies of H, O and small molecules on Ru, Rh and Ir, derived from measurements, the mean absolute error was 0.33 eV (29% of the mean size) in rev-vdW-DF2, 0.49 (43%) in r²SCAN+rVV10, 0.33 (29%) in optB88-vdW and 0.29 (25%) in RPBE. In rev-vdW-DF2, all of them were too strong. RPBE's error is mostly that of NH₃ and two alkanes, which it binds too weakly or not at all. In rev-vdW-DF2, 7 differences between them of over 0.2 eV (0.61 on average) were 25% off, and 100% had the right sign. So rev-vdW-DF2 missed our pass mark (0.2 eV and 25%, with differences under 50% off and 85% right in sign). Trends between faces are barely tested. No measured case had a halogen, a precursor or a large ligand, or was on Mo or a compound.", "A random 75 early fragments were searched again, about three times as hard and from another seed. In rev-vdW-DF2 that found a state over 0.1 eV lower (3% of a mean formation energy) in 6 of them, by at most 0.8 eV. The larger ones among them had had about 50 to 65 starts on PET-MAD, where later ones have 112."], "adsorption_energy_eV": {"reaction": "CH2CO(g) → CH2CO*", "rev-vdW-DF2": -2.06, "r²SCAN+rVV10": -2.45, "optB88-vdW": -1.93, "RPBE": -1.24, "range": "1.21 eV, 63% of their mean size (0.52 eV without RPBE)", "signs": "agree"}, "formation_energy_eV": {"reaction": "2 CH4(g) + H2O(g) → CH2CO* + 4 H2(g)", "rev-vdW-DF2": 1.8, "r²SCAN+rVV10": 1.83, "optB88-vdW": 1.85, "RPBE": 2.71, "range": "0.91 eV, 44% of their mean size (0.05 eV without RPBE)", "signs": "agree"}, "desorption": {"about": "Whole, by detailed balance with an ideal gas, assuming that every collision sticks with no barrier, on 15 sites a nm². It may react sooner. The adsorbate's atoms vibrate harmonically on a rigid slab, with imaginary modes and those under 50 cm⁻¹ raised to that, which understates the entropy of what is loosely bound.", "°C": [200, 300, 400], "rev-vdW-DF2_zero_point_change_on_adsorbing_eV": 0.11, "free_energy_of_adsorption_at_10_Pa_eV": {"rev-vdW-DF2": [-0.63, -0.35, -0.06], "r²SCAN+rVV10": [-1.02, -0.74, -0.45], "optB88-vdW": [-0.5, -0.21, 0.07], "RPBE": [0.19, 0.48, 0.77]}, "log10_rate_constant_per_s": {"rev-vdW-DF2": [-2.6, 1.0, 3.6], "r²SCAN+rVV10": [-6.8, -2.4, 0.6], "optB88-vdW": [-1.2, 2.2, 4.6], "RPBE": [6.2, 8.3, 9.8], "range": [13.0, 10.7, 9.2], "range_without_RPBE": [5.6, 4.6, 4.0]}}, "in_rev-vdW-DF2": {"bonded": "C to 1 Si; C to 1 Ir and 2 Si; O to 1 Si", "bonds_to_the_slab_Å": {"C1–Si(s)": [2.04], "C4–Ir(s)": [2.01], "C4–Si(s)": [2.34, 2.4], "O5–Si(s)": [1.78]}, "own_bonds_Å": {"C1–H2": 1.1, "C1–H3": 1.1, "C1–C4": 1.45, "C4–O5": 1.33}, "bader_charge_e": -1.12, "bader_charges_e": {"C1": -0.47, "H2": 0.06, "H3": 0.07, "C4": 0.5, "O5": -1.28}, "work_function_eV": {"clean": 4.95, "with_it": 4.83}, "d_band_centre_of_the_bonded_atoms_when_clean_eV": -2.08, "largest_move_of_a_slab_atom_Å": 0.2, "wavenumbers_cm-1": "180 199 275 395 446 540 652 734 937 968 1116 1243 1389 2967 3049", "poses_and_their_eV_above_it_on_the_structures_mesh": [["C to 1 Si; C to 1 Ir and 2 Si; O to 1 Si", 0.0], ["C to 1 Si; C to 1 Ir and 2 Si; O to 1 Si", 0.02], ["C to 1 Ir; C to 1 Ir and 1 Si; O to 1 Si", 0.07], ["C to 1 Si; C to 1 Ir and 2 Si; O to 1 Si", 0.17]], "structure_Å": "C1 0.00 0.00 1.90; H2 -0.54 0.12 2.85; H3 1.05 0.32 1.94; C4 -0.24 -1.24 1.18; O5 -1.16 -2.07 1.66; Si(s) -0.61 0.91 0.18; Ir(s) 0.08 -1.32 -0.80; Si(s) -1.88 -2.51 0.09"}, "run_times": ["a search for a fragment's poses with the learned potential PET-MAD (101 atoms): 562 s on 16 vCPUs (Intel Xeon).", "relaxations with a learned potential, and not DFT (101 atoms): 27 s on one shared H100.", "rev-vdW-DF2 relaxation of a slab, 6 runs (96 to 101 atoms): 55 to 1,218 s each on 16 vCPUs (AMD EPYC, Intel Xeon).", "rev-vdW-DF2 single point on a slab, with a search for lower electronic states, 3 runs (96 to 101 atoms): 29 to 301 s each on 16 vCPUs (AMD EPYC).", "r²SCAN+rVV10 single point on a slab, with a search for lower electronic states, 2 runs (96 to 101 atoms): 116 to 162 s each on 16 vCPUs (AMD EPYC).", "optB88-vdW single point on a slab, with a search for lower electronic states, 2 runs (96 to 101 atoms): 31 to 115 s each on 16 vCPUs (AMD EPYC, Intel Xeon).", "RPBE single point on a slab, with a search for lower electronic states, 2 runs (96 to 101 atoms): 21 to 43 s each on 16 vCPUs (AMD EPYC).", "rev-vdW-DF2 force constants of an adsorbate by finite differences in the DFT code (101 atoms): 2,060 s on 16 vCPUs (Intel Xeon)."]}